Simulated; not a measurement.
{"formula": "Sr2SnO4", "space_group": "I4/mmm", "property": "orbital make-up of the electronic states", "method": {"name": "r²SCAN, with Löwdin's projections of the states", "program": "our DFT code", "known_error": "In our tests on 61 crystals, our DFT code and VASP agreed within 0.05 eV on a centre and 1 point on a share nine times in ten, but another choice of orbitals often changes a share by 10 to 60% of itself, and typically moves a centre by 0.1 eV, or by 0.3 for an early metal's d and 0.7 for a metal's p."}, "notes": ["Our DFT code projects the states on free atoms' orbitals, made orthogonal by Löwdin's method, and our own script averages over energy, so counts and shares are approximate.", "A shell's centre is the mean energy of the middle 80% of its filled states, over all its element's atoms, and its marks are the means around their 10% and 90% points. Its count includes its share of the bonds, so a formally empty shell has one too.", "What a shell has below the lowest energy that is counted, as in the 2s bands of N, O and F, is left out, so its count can be short.", "Energies are from the valence-band top, and states are counted down to −12 eV, or −17 for Sn 5s. A shell may have gaps between its marks, so its centre is a mean and needn't be a level. Weight in a distant band can pull a mark far out, and the centre too.", "The shares of the highest filled and the lowest empty state are means over any states that are degenerate with them. Those within 0.3 eV can differ, since a flatter band nearby can outweigh that state.", "The empty d shell of Sr is projected on for the shares, and not for the counts.", "The d shell of Sr is wide enough to take in part of the neighbours' states, so its weight in the filled states can be too high.", "These states are calculated without spin–orbit coupling, which would split Sn 5p.", "The remaining notes are on the crystal's structure and ground state.", "The gap in r²SCAN is typically 20 to 30% too narrow, by our tests."], "caution": "Some of these results are doubtful; see the notes after them.", "values": {"filled_shells": {"Sn 5s": {"electrons_per_atom": 0.6, "centre_eV": -6.42, "lower_mark_eV": -9.5, "upper_mark_eV": -3.4}, "Sn 5p": {"electrons_per_atom": 0.9, "centre_eV": -3.62, "lower_mark_eV": -5.7, "upper_mark_eV": -1.8}, "O 2p": {"electrons_per_atom": 5.2, "centre_eV": -1.56, "lower_mark_eV": -4.1, "upper_mark_eV": -0.4}}, "shares_within_0.3_eV_of_the_valence_band_top_percent": {"O 2p": 95, "Sr 4d": 3, "the rest": 2}, "shares_within_0.3_eV_of_the_conduction_band_bottom_percent": {"Sn 5s": 24, "O 2p": 16, "Sr 4d": 1, "the rest": 59}, "shares_of_the_highest_filled_state_percent": {"O 2p": 98, "the rest": 1}, "shares_of_the_lowest_empty_state_percent": {"Sn 5s": 23, "O 2p": 13, "the rest": 64}}, "structure": {"cell": {"a": 4.057, "c": 12.623}, "sites": [["Sr", "4e", 0, 0, 0.3537], ["Sn", "2a", 0, 0, 0], ["O", "4c", 0, 0.5, 0], ["O", "4e", 0, 0, 0.1633]], "relaxed_in": "r²SCAN", "starting_structure": "a calculated one from the Materials Project"}, "ground_state": {"method": "r²SCAN", "program": "our DFT code", "energy_above_hull_meV_per_atom": 6, "magnetic_order": "none"}, "notes_on_the_results": {"notes": ["The rest of the states lies in shells that aren't named, such as most elements' outer s, or in no orbital, as between the atoms. At the conduction-band bottom it is so large that the named shells are a poor description. Most metals' empty p shells aren't projected on, so their neighbours' counts and shares take in part of that weight.", "The remaining notes are on the crystal's structure and ground state.", "The crystal lies 6 meV per atom above another structure of this formula, one from the Materials Project in space group P4_2/ncm."]}, "run_times": {"this_property": ["Our DFT code, r²SCAN single point with density of states, 2 runs (7 atoms, 7×7×7 k-mesh, 14×14×14 k-mesh for the density of states): 7 to 8 s each on 16 vCPUs (AMD EPYC).", "Of these, the runs added for the analysis of the shells used 2.1 vCPU-minutes.", "Of these, the runs added for the analysis of the band edges used 1.9 vCPU-minutes."]}}